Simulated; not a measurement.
{"material": "YB₁₂ on SiGe(001)", "family": "metallic compounds on silicon and germanium", "design": {"semiconductor": "SiGe", "face": "(001)", "contact": "YB12"}, "name": "YB₁₂ on SiGe(001)", "semiconductor": "SiGe", "semiconductor_face": "(001)", "contact": "YB12", "contact_structure": "relaxed from COD 2310102", "contact_space_group": "Fm-3m", "spin": "none, so any magnetic order is left out", "terminating_element": null, "segregated_element": null, "method": "Periodic cells of alternating semiconductor and contact, each with two interfaces and its own orientation of the contact, which takes the strain. The learned potential PET-MAD chose each cell's endings and arrangement. Our DFT code then relaxed all but the semiconductor's middle in r²SCAN (PAW, 480 eV). A barrier joins r²SCAN's Fermi level to the bulk's HSE06 band edges through the electrostatic potential in that middle, with spin–orbit coupling in the valence edge. It and the interface energy are means of the cell's two interfaces. The interface energy is against the bulk semiconductor and the strained contact, whose strain energy is the learned potential's, at the chemical potentials given, which are in the middle of any range that is left free, and against the pure element for any added atoms. That with no reservoir has each cell at the potentials that favour it least, of those that the two crystals allow. A relaxation has settled once its forces are under 0.12 eV/Å and the next step promises under 0.03 eV, or once they are under 0.35 eV/Å and two steps have gained under 0.03 eV.", "check_against_measurements": {"summary": "This method failed its comparison with measurements on such contacts. Against published barriers of 12 compound contacts on Si and Ge, half of them sputtered nitrides and most with one reading, it was 0.30 eV off (root mean square). The difference between two contacts was 0.36 eV off, which is worse than the 0.26 eV of predicting none, and had the right sign in only 7 of 18 pairs that differ by 0.2 eV or more. Three of the nitrides, including the worst miss, had an amorphous layer at the interface, which the calculation lacks, but it fails without them too. SiGe and interface energies are unchecked. So these values are this method's, and aren't known to be a real contact's.", "properties": {}}, "notes": ["with one cell, the barrier is that of the arrangement found, and another search could give a different one", "every interface is clean and at 0 K; the search lets the outer 3 to 4 Å of each crystal mix, which for a reactive metal can take up most or all of the contact, as that may be only 11 Å thick", "the search is short and can miss the lowest arrangement, and the barriers have no image lowering or band bending", "the k-mesh is shifted to leave out the zone's centre, so states at a band's very edge aren't sampled; a negative barrier means that the Fermi level lies in the band, and its size is rough", "VASP supplied the band edges' small steps from the k-mesh to the true extrema, and the spin–orbit shift", "SiGe is an ordered crystal, which stands for the alloy with equal parts"], "electron_barrier_eV": 0.64, "hole_barrier_eV": 0.39, "hse06_band_gap_eV": 1.03, "interface_energy_J_per_m2": 1.47, "interface_energy_with_no_reservoir_J_per_m2": 2.14, "values_are": "means over the cells", "cells_without_a_result": 0, "barrier_standard_error_eV": 0.14, "barrier_standard_error_is": "from the 0.14 eV by which such a contact's cells usually scatter", "chemical_potentials_against_the_elements_eV": {"Si": 0.01, "Ge": 0.01, "Y": -1.81, "B": -0.14}, "cells": [{"contact_face": "(111)", "contact_strains_percent": [4.7, 0.7], "area_angstrom2": 76.9, "formula": "B126Ge40Si45Y14", "electron_barrier_eV": 0.64, "hole_barrier_eV": 0.39, "interface_energy_J_per_m2": 1.47, "k_mesh": [6, 2, 1], "largest_force_eV_per_angstrom": 0.084, "relaxation_settled": true, "thickest_mixed_layer_angstrom": 0.5, "contact_atoms": 140, "contact_atoms_over_3.6_angstrom_from_the_semiconductors": 96, "structure_from_the_learned_potential": {"lattice_angstrom": [[3.921, 3.921, 0.0], [-11.762, 7.841, 0.0], [2.518, -2.593, 39.971]], "species": ["B", "B", "B", "B", "B", "B", "B", "B", "B", "B", "B", "B", "B", "B", "B", "B", "B", "B", "B", "B", "B", "B", "B", "B", "B", "B", "B", "Y", "Y", "Y", "B", "B", "B", "B", "B", "B", "B", "B", "B", "Si", "Si", "Si", "Si", "Si", "Y", "Ge", "Ge", "Ge", "Ge", "Ge", "Si", "Si", "Si", "Si", "Si", "Ge", "Ge", "Ge", "Ge", "Ge", "Si", "Si", "Si", "Si", "Si", "Ge", "Ge", "Ge", "Ge", "Ge", "Si", "Si", "Si", "Si", "Si", "Ge", "Ge", "Ge", "Ge", "Ge", "Si", "Si", "Si", "Si", "Si", "Ge", "Ge", "Ge", "Ge", "Ge", "Si", "Si", "Si", "Si", "Si", "Ge", "Ge", "Ge", "Ge", "Ge", "Si", "Si", "Si", "Si", "Si", "Ge", "Ge", "Ge", "Ge", "Ge", "Si", "Si", "Si", "Si", "Si", "Ge", "Ge", "Ge", "Ge", "Ge", "Y", "Si", "Si", "Si", "Si", "Si", "B", "B", "B", "B", "B", "B", "B", "B", "B", "Y", "Y", "Y", "B", "B", "B", "B", "B", "B", "B", "B", "B", "B", "B", "B", "B", "B", "B", "B", "B", "B", "B", "B", "B", "B", "B", "B", "B", "B", "B", "B", "B", "B", "B", "B", "B", "B", "B", "B", "Y", "Y", "Y", "B", "B", "B", "B", "B", "B", "B", "B", "B", "B", "B", "B", "B", "B", "B", "B", "B", "B", "B", "B", "B", "B", "B", "B", "B", "B", "B", "B", "B", "B", "B", "B", "B", "B", "B", "B", "Y", "Y", "Y", "B", "B", "B", "B", "B", "B", "B", "B", "B"], "cartesian_positions_angstrom": [[-6.901, 10.487, -16.426], [-8.17, 9.214, -16.424], [-5.602, 5.28, -16.423], [-2.961, 7.936, -16.405], [-1.651, 2.671, -16.384], [-0.396, 3.954, -16.355], [-9.058, 6.159, -16.441], [-4.726, 8.385, -16.44], [1.806, 1.825, -16.395], [-7.732, 7.452, -16.392], [-2.513, 6.17, -16.389], [-3.823, 4.861, -16.367], [1.376, 3.541, -16.364], [-1.212, 0.913, -16.34], [-11.254, 8.328, -16.351], [-6.024, 7.039, -16.362], [-0.811, 5.744, -16.351], [-3.402, 3.134, -16.317], [-4.626, 5.738, -14.963], [-9.791, 6.908, -14.971], [-3.243, 6.912, -14.929], [-8.445, 8.195, -14.926], [-10.19, 8.656, -14.918], [-2.033, 1.656, -14.886], [-4.98, 7.466, -14.936], [0.606, 4.26, -14.858], [0.142, 6.049, -14.826], [-8.578, 10.874, -14.41], [-2.133, 4.46, -14.292], [-7.347, 5.801, -14.29], [-5.034, 4.511, -13.935], [-0.96, 1.919, -13.598], [-6.255, 9.848, -13.585], [0.284, 3.136, -13.543], [-7.369, 8.454, -13.553], [0.727, 1.406, -13.54], [-2.334, 7.322, -13.492], [-0.58, 6.924, -13.481], [-5.572, 8.217, -13.492], [-10.578, 7.554, -12.235], [-3.981, 7.716, -12.168], [-0.999, 3.136, -11.93], [-8.244, 7.881, -11.807], [-3.477, 3.584, -11.741], [1.896, 4.181, -11.68], [-3.916, 5.78, -10.632], [-7.798, 5.77, -10.629], [-7.804, 9.877, -10.502], [0.007, 5.694, -10.243], [-0.014, 1.77, -10.198], [-5.871, 5.849, -9.184], [-5.812, 9.778, -9.138], [-2.042, 5.894, -9.073], [2.03, 2.082, -9.0], [-1.974, 1.957, -8.81], [-5.867, 7.812, -7.725], [-9.75, 7.84, -7.716], [-5.908, 3.945, -7.691], [-1.998, 3.994, -7.584], [1.965, 3.926, -7.472], [0.074, -0.003, -6.234], [-3.935, 7.843, -6.274], [-7.814, 7.838, -6.282], [-0.039, 3.924, -6.198], [-3.971, 3.926, -6.243], [0.0, 1.96, -4.852], [-7.841, 5.881, -4.852], [-7.841, 9.802, -4.852], [0.0, 5.881, -4.852], [-3.921, 5.881, -4.852], [-5.881, 9.802, -3.465], [-1.96, 5.881, -3.465], [-5.881, 5.881, -3.465], [1.96, 1.96, -3.465], [-1.96, 1.96, -3.465], [-9.802, 7.841, -2.079], [-5.881, 3.921, -2.079], [-5.881, 7.841, -2.079], [1.96, 3.921, -2.079], [-1.96, 3.921, -2.079], [-3.921, 7.841, -0.693], [0.0, 3.921, -0.693], [-3.921, 3.921, -0.693], [-7.841, 7.841, -0.693], [0.0, 0.0, -0.693], [-7.841, 5.881, 0.693], [0.0, 5.881, 0.693], [-3.921, 5.881, 0.693], [-7.841, 9.802, 0.693], [0.0, 1.96, 0.693], [-1.96, 5.881, 2.079], [1.96, 1.96, 2.079], [-1.96, 1.96, 2.079], [-5.881, 5.881, 2.079], [-5.881, 9.802, 2.079], [-5.881, 3.921, 3.465], [1.96, 3.921, 3.465], [-1.96, 3.921, 3.465], [-5.881, 7.841, 3.465], [-9.802, 7.841, 3.465], [0.0, 3.921, 4.852], [-7.841, 7.841, 4.852], [0.0, 0.0, 4.852], [-3.921, 3.921, 4.852], [-3.921, 7.841, 4.852], [0.007, 5.882, 6.126], [-7.816, 9.787, 6.277], [0.052, 1.957, 6.228], [-3.919, 5.896, 6.296], [-7.868, 5.875, 6.306], [-1.988, 1.93, 7.474], [-1.844, 5.962, 7.599], [-9.781, 9.697, 7.667], [-5.9, 5.929, 7.726], [-5.912, 9.784, 7.774], [-2.07, 3.93, 8.851], [1.775, 3.876, 8.871], [-5.782, 3.954, 9.131], [-9.913, 7.816, 9.218], [-5.994, 7.846, 9.228], [0.196, 5.656, 10.311], [-0.338, 0.395, 10.362], [-3.866, 7.375, 10.381], [-3.692, 4.959, 10.481], [-0.796, 2.818, 10.576], [-8.006, 7.766, 10.774], [-7.625, 6.181, 12.091], [-8.393, 9.41, 12.103], [2.969, 3.328, 12.1], [-3.384, 8.276, 12.128], [-2.474, 4.656, 12.141], [-0.784, 4.108, 12.176], [-2.045, 2.925, 12.206], [-6.098, 5.554, 12.441], [-7.288, 10.633, 12.543], [-6.012, 8.326, 12.902], [0.507, 1.744, 12.933], [-0.894, 7.127, 12.974], [2.112, 4.056, 13.448], [0.322, 4.47, 13.475], [-2.335, 1.871, 13.5], [-3.616, 7.23, 13.521], [-3.139, 5.464, 13.502], [-8.815, 8.501, 13.536], [-4.869, 5.883, 13.544], [-10.007, 7.143, 13.587], [-8.284, 6.772, 13.564], [-7.787, 8.771, 15.005], [-1.281, 2.239, 14.983], [-0.009, 3.504, 14.977], [-6.523, 10.047, 15.02], [-2.579, 7.49, 15.001], [-5.223, 4.833, 14.997], [1.776, 3.083, 14.954], [-0.411, 5.291, 14.946], [3.092, 4.401, 14.967], [-3.45, 4.412, 14.973], [-2.126, 5.718, 14.97], [-4.76, 9.638, 14.985], [-3.034, 2.694, 14.967], [-9.558, 9.221, 15.003], [-10.87, 7.9, 15.018], [-4.342, 7.934, 15.004], [-5.636, 6.601, 15.041], [-7.339, 7.012, 15.056], [-9.402, 6.462, 16.465], [-4.196, 5.166, 16.442], [1.031, 3.829, 16.426], [-8.099, 7.772, 16.478], [-2.86, 6.445, 16.446], [-1.57, 1.195, 16.439], [-9.846, 8.216, 16.472], [-4.599, 6.928, 16.473], [0.607, 5.594, 16.424], [-6.94, 5.299, 17.151], [-1.717, 3.98, 17.115], [-8.257, 10.52, 17.146], [-5.787, 9.379, 17.842], [-4.492, 4.148, 17.816], [0.729, 2.827, 17.821], [-7.091, 8.074, 17.854], [-1.856, 6.74, 17.826], [-0.569, 1.506, 17.833], [-5.33, 7.63, 17.842], [-0.094, 6.319, 17.81], [-10.564, 8.925, 17.847], [-4.746, 9.67, 19.28], [-3.436, 4.434, 19.25], [1.766, 3.113, 19.281], [-7.401, 7.011, 19.276], [-2.178, 5.704, 19.264], [3.036, 4.38, 19.274], [-5.632, 6.596, 19.292], [-0.419, 5.278, 19.255], [-10.872, 7.896, 19.308], [-4.318, 7.901, 19.303], [-3.021, 2.655, 19.299], [-9.549, 9.192, 19.315], [-6.523, 10.107, 19.31], [-5.208, 4.88, 19.29], [-0.005, 3.568, 19.276], [-7.837, 8.775, 19.336], [-2.607, 7.475, 19.295], [-1.31, 2.228, 19.313], [-6.404, 7.362, 20.737], [-1.145, 6.041, 20.716], [0.096, 0.812, 20.749], [-5.076, 8.662, 20.746], [-3.77, 3.451, 20.728], [1.451, 2.09, 20.76], [-6.823, 9.12, 20.78], [-5.518, 3.876, 20.741], [-0.288, 2.577, 20.753], [-3.917, 6.185, 21.424], [1.304, 4.873, 21.446], [-9.156, 7.492, 21.464], [-6.696, 6.348, 22.109], [-1.446, 5.036, 22.101], [-8.053, 11.574, 22.15], [-4.063, 8.953, 22.124], [-2.765, 3.752, 22.113], [-9.31, 10.226, 22.161], [-6.222, 4.606, 22.103], [-1.013, 3.284, 22.122], [-7.537, 9.837, 22.158]]}, "structure_relaxed_in_r2scan": {"lattice_angstrom": [[3.921, 3.921, 0.0], [-11.762, 7.841, 0.0], [2.577, -2.578, 39.993]], "species": ["B", "B", "B", "B", "B", "B", "B", "B", "B", "B", "B", "B", "B", "B", "B", "B", "B", "B", "B", "B", "B", "B", "B", "B", "B", "B", "B", "Y", "Y", "Y", "B", "B", "B", "B", "B", "B", "B", "B", "B", "Si", "Si", "Si", "Si", "Si", "Y", "Ge", "Ge", "Ge", "Ge", "Ge", "Si", "Si", "Si", "Si", "Si", "Ge", "Ge", "Ge", "Ge", "Ge", "Si", "Si", "Si", "Si", "Si", "Ge", "Ge", "Ge", "Ge", "Ge", "Si", "Si", "Si", "Si", "Si", "Ge", "Ge", "Ge", "Ge", "Ge", "Si", "Si", "Si", "Si", "Si", "Ge", "Ge", "Ge", "Ge", "Ge", "Si", "Si", "Si", "Si", "Si", "Ge", "Ge", "Ge", "Ge", "Ge", "Si", "Si", "Si", "Si", "Si", "Ge", "Ge", "Ge", "Ge", "Ge", "Si", "Si", "Si", "Si", "Si", "Ge", "Ge", "Ge", "Ge", "Ge", "Y", "Si", "Si", "Si", "Si", "Si", "B", "B", "B", "B", "B", "B", "B", "B", "B", "Y", "Y", "Y", "B", "B", "B", "B", "B", "B", "B", "B", "B", "B", "B", "B", "B", "B", "B", "B", "B", "B", "B", "B", "B", "B", "B", "B", "B", "B", "B", "B", "B", "B", "B", "B", "B", "B", "B", "B", "Y", "Y", "Y", "B", "B", "B", "B", "B", "B", "B", "B", "B", "B", "B", "B", "B", "B", "B", "B", "B", "B", "B", "B", "B", "B", "B", "B", "B", "B", "B", "B", "B", "B", "B", "B", "B", "B", "B", "B", "Y", "Y", "Y", "B", "B", "B", "B", "B", "B", "B", "B", "B"], "cartesian_positions_angstrom": [[-6.935, 10.446, -16.409], [-8.207, 9.163, -16.402], [-5.628, 5.235, -16.455], [-2.987, 7.873, -16.449], [-1.698, 2.626, -16.385], [-0.415, 3.907, -16.384], [-9.069, 6.121, -16.412], [-4.737, 8.343, -16.423], [1.792, 1.779, -16.328], [-7.761, 7.416, -16.41], [-2.554, 6.103, -16.366], [-3.86, 4.81, -16.406], [1.371, 3.5, -16.302], [-1.244, 0.87, -16.347], [-11.284, 8.295, -16.358], [-6.053, 6.991, -16.369], [-0.847, 5.683, -16.322], [-3.444, 3.088, -16.343], [-4.644, 5.672, -14.994], [-9.836, 6.872, -14.945], [-3.289, 6.9, -14.952], [-8.487, 8.123, -14.932], [-10.266, 8.597, -14.886], [-2.06, 1.59, -14.895], [-5.026, 7.39, -14.953], [0.518, 4.235, -14.869], [0.128, 6.025, -14.828], [-8.564, 10.826, -14.322], [-2.204, 4.438, -14.289], [-7.374, 5.733, -14.271], [-5.07, 4.467, -13.959], [-1.033, 1.854, -13.579], [-6.253, 9.559, -13.836], [0.177, 3.115, -13.55], [-7.454, 8.357, -13.535], [0.686, 1.397, -13.511], [-2.384, 7.305, -13.515], [-0.594, 6.896, -13.483], [-5.606, 8.046, -13.484], [-10.744, 8.085, -11.798], [-4.022, 7.658, -12.129], [-1.104, 3.099, -11.935], [-8.318, 7.9, -11.753], [-3.522, 3.564, -11.72], [1.668, 4.148, -11.655], [-3.949, 5.751, -10.594], [-7.846, 5.759, -10.614], [-7.794, 9.913, -10.517], [-0.046, 5.705, -10.196], [0.006, 1.834, -10.19], [-5.906, 5.837, -9.163], [-5.83, 9.784, -9.11], [-2.078, 5.89, -9.035], [2.052, 2.111, -8.959], [-1.994, 1.909, -8.807], [-5.886, 7.808, -7.717], [-9.746, 7.845, -7.703], [-5.923, 3.942, -7.666], [-1.976, 3.969, -7.596], [1.978, 3.926, -7.439], [0.083, 0.002, -6.22], [-3.947, 7.843, -6.267], [-7.815, 7.839, -6.269], [-0.034, 3.92, -6.189], [-3.96, 3.916, -6.25], [0.0, 1.96, -4.852], [-7.841, 5.881, -4.852], [-7.841, 9.802, -4.852], [0.0, 5.881, -4.852], [-3.921, 5.881, -4.852], [-5.881, 9.802, -3.465], [-1.96, 5.881, -3.465], [-5.881, 5.881, -3.465], [1.96, 1.96, -3.465], [-1.96, 1.96, -3.465], [-9.802, 7.841, -2.079], [-5.881, 3.921, -2.079], [-5.881, 7.841, -2.079], [1.96, 3.921, -2.079], [-1.96, 3.921, -2.079], [-3.921, 7.841, -0.693], [0.0, 3.921, -0.693], [-3.921, 3.921, -0.693], [-7.841, 7.841, -0.693], [0.0, 0.0, -0.693], [-7.841, 5.881, 0.693], [0.0, 5.881, 0.693], [-3.921, 5.881, 0.693], [-7.841, 9.802, 0.693], [0.0, 1.96, 0.693], [-1.96, 5.881, 2.079], [1.96, 1.96, 2.079], [-1.96, 1.96, 2.079], [-5.881, 5.881, 2.079], [-5.881, 9.802, 2.079], [-5.881, 3.921, 3.465], [1.96, 3.921, 3.465], [-1.96, 3.921, 3.465], [-5.881, 7.841, 3.465], [-9.802, 7.841, 3.465], [0.0, 3.921, 4.852], [-7.841, 7.841, 4.852], [0.0, 0.0, 4.852], [-3.921, 3.921, 4.852], [-3.921, 7.841, 4.852], [0.008, 5.883, 6.123], [-7.817, 9.783, 6.265], [0.052, 1.96, 6.223], [-3.922, 5.907, 6.295], [-7.871, 5.875, 6.297], [-1.992, 1.92, 7.454], [-1.834, 5.975, 7.591], [-9.78, 9.687, 7.649], [-5.902, 5.934, 7.709], [-5.917, 9.78, 7.759], [-2.081, 3.926, 8.817], [1.788, 3.866, 8.831], [-5.783, 3.977, 9.131], [-9.926, 7.811, 9.207], [-6.0, 7.841, 9.216], [0.241, 5.586, 10.292], [-0.348, 0.397, 10.344], [-3.864, 7.364, 10.369], [-3.681, 4.936, 10.404], [-0.818, 2.817, 10.559], [-8.02, 7.74, 10.74], [-7.647, 6.154, 12.1], [-8.381, 9.378, 12.132], [2.966, 3.321, 12.102], [-3.412, 8.225, 12.156], [-2.535, 4.602, 12.129], [-0.814, 4.102, 12.171], [-2.068, 2.888, 12.201], [-6.139, 5.51, 12.458], [-7.301, 10.617, 12.578], [-6.034, 8.315, 12.888], [0.509, 1.726, 12.915], [-0.941, 7.12, 12.945], [2.095, 4.047, 13.446], [0.305, 4.443, 13.49], [-2.332, 1.86, 13.518], [-3.647, 7.192, 13.552], [-3.178, 5.414, 13.503], [-8.784, 8.474, 13.572], [-4.903, 5.845, 13.563], [-10.02, 7.126, 13.614], [-8.303, 6.736, 13.57], [-7.816, 8.784, 15.071], [-1.3, 2.231, 15.01], [-0.022, 3.512, 15.006], [-6.533, 10.063, 15.076], [-2.609, 7.482, 15.028], [-5.243, 4.833, 15.034], [1.756, 3.078, 14.94], [-0.428, 5.297, 14.92], [3.078, 4.406, 14.958], [-3.474, 4.4, 14.978], [-2.151, 5.719, 14.942], [-4.777, 9.634, 14.987], [-3.056, 2.68, 14.969], [-9.585, 9.212, 14.984], [-10.88, 7.911, 15.025], [-4.354, 7.928, 15.027], [-5.648, 6.621, 15.027], [-7.347, 7.034, 15.038], [-9.387, 6.432, 16.496], [-4.197, 5.127, 16.466], [1.038, 3.801, 16.438], [-8.09, 7.736, 16.507], [-2.874, 6.416, 16.454], [-1.573, 1.179, 16.454], [-9.84, 8.204, 16.475], [-4.627, 6.895, 16.485], [0.586, 5.566, 16.419], [-6.95, 5.278, 17.165], [-1.727, 3.959, 17.128], [-8.275, 10.513, 17.181], [-5.783, 9.351, 17.872], [-4.49, 4.118, 17.839], [0.75, 2.801, 17.837], [-7.096, 8.041, 17.881], [-1.872, 6.71, 17.828], [-0.569, 1.485, 17.843], [-5.339, 7.596, 17.858], [-0.116, 6.278, 17.81], [-10.564, 8.896, 17.849], [-4.765, 9.654, 19.325], [-3.462, 4.429, 19.296], [1.758, 3.112, 19.31], [-7.41, 7.012, 19.329], [-2.184, 5.705, 19.288], [3.034, 4.387, 19.307], [-5.64, 6.579, 19.317], [-0.419, 5.26, 19.267], [-10.879, 7.875, 19.302], [-4.322, 7.891, 19.307], [-3.023, 2.654, 19.279], [-9.559, 9.185, 19.324], [-6.54, 10.09, 19.331], [-5.225, 4.872, 19.302], [-0.011, 3.557, 19.285], [-7.853, 8.776, 19.341], [-2.614, 7.474, 19.292], [-1.318, 2.236, 19.306], [-6.397, 7.32, 20.784], [-1.149, 6.015, 20.732], [0.137, 0.781, 20.769], [-5.071, 8.62, 20.776], [-3.756, 3.403, 20.744], [1.455, 2.094, 20.778], [-6.831, 9.076, 20.799], [-5.513, 3.853, 20.75], [-0.292, 2.55, 20.762], [-3.917, 6.165, 21.451], [1.32, 4.837, 21.433], [-9.148, 7.46, 21.476], [-6.689, 6.315, 22.161], [-1.455, 5.022, 22.106], [-8.012, 11.541, 22.159], [-4.059, 8.91, 22.148], [-2.756, 3.72, 22.116], [-9.308, 10.225, 22.173], [-6.213, 4.563, 22.126], [-0.983, 3.273, 22.137], [-7.54, 9.779, 22.192]]}}], "notes_on_the_results": {"notes": ["the search could add or remove atoms at the chemical potentials given, as if from a reservoir, and the interface energy includes what that gained; had the two crystals been their only source, with pure elements left over, the same cells would give 2.14 J/m², or less if those elements reacted in turn"]}, "run_times": ["structure search with the learned potential PET-MAD, 3 runs (120 to 225 atoms): 601 to 1,416 s each on 16 vCPUs (AMD EPYC).", "r²SCAN relaxation in our DFT code (225 atoms): 620 s on 16 vCPUs (AMD EPYC).", "r²SCAN single point in our DFT code (225 atoms): 852 s on 16 vCPUs (AMD EPYC)."]}